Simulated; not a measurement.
{"formula": "Na2Ag3Cl8", "space_group": "C2/m", "property": "lattice thermal conductivity", "of": {"temperature_K": 300}, "method": {"name": "the phonons' Boltzmann equation with three-phonon, four-phonon and isotope scattering but none by electrons or spins, and wave-like tunnelling between branches, on forces from r²SCAN+rVV10", "program": "The DFT code, phono3py 4.13 and FourPhonon 1.3, with our own scripts for the force constants", "known_error": "In our tests near 300 K, some in PBEsol, crystals that were too anharmonic for this method or had imaginary modes came out at 0.3 to 4 times the measured value."}, "notes": ["The crystal is taken as perfectly ordered, and any mixing of its elements on one kind of site, as in a solid solution, would usually lower the conductivity, and greatly if their masses differ widely.", "An element's sites are numbered in the order in which the structure lists them.", "The supercells' electrons are smeared by 0.2 eV, which weakens any anomaly that comes from the Fermi surface.", "Wavevectors q are in the reciprocal axes of the conventional cell.", "The remaining notes are on the crystal's structure and ground state.", "Without a U, r²SCAN+rVV10 can turn an insulating oxide or halide with moments into a metal.", "r²SCAN+rVV10 can give a metal moments that are too large, or that the real one lacks, and can choose the wrong order."], "caution": "Some of these results are doubtful; see the notes after them.", "values": {"conductivity_W_per_m_K": null}, "structure": {"cell": {"a": 13.396, "b": 7.166, "c": 6.941, "beta": 104.85}, "sites": [["Na", "4i", 0.2623, 0, 0.8308], ["Ag", "2a", 0, 0, 0], ["Ag", "4h", 0, 0.2527, 0.5], ["Cl", "4i", 0.1182, 0, 0.4425], ["Cl", "4i", 0.3782, 0, 0.5434], ["Cl", "8j", 0.1124, 0.2368, 0.9245]], "relaxed_in": "r²SCAN+rVV10", "starting_structure": "a calculated one from the Alexandria database"}, "ground_state": {"method": "r²SCAN+rVV10", "program": "dft", "energy_above_hull_meV_per_atom": 39, "magnetic_order": "antiferromagnetic", "kind_of_order_is_decided_in_this_method": false}, "notes_on_the_results": {"notes": ["The conductivity isn't settled, since in displacements as large as thermal motion's at 300 K the cubic forces are 30.1% of the harmonic ones, and we trust force constants of the lattice at rest only up to 30%. The fitted force constants give no imaginary phonon.", "Its phonons' widths are on average 8.6% of their frequencies, where we trust this perturbation theory only up to 8%. The solution itself came to 0.82 W/(m K), as a mean over directions. That and the figures below may be far off, and count as no values. In our tests, crystals that were too anharmonic mostly came out at 0.4 to 0.9 times their measured conductivities, but CuI at 4 times. The force constants were fitted to the forces in 54 randomly displaced supercells, without the long-range forces of Born charges, which need a gap.", "By direction, the solution came to 0.83 W/(m K) along a, 1.14 along b and 0.51 along c, and its principal values are 0.47, 0.83 and 1.14. The lowest lies 5° from the normal to a and b.", "The forces are those of the antiferromagnetic state that was calculated, at 0 K. Heat that the spins carry is left out, and so is their scattering of phonons. That scattering would lower the lattice's part, above all where the spins are disordered. In r²SCAN+rVV10 the crystal has no gap, or one of under 0.1 eV. Heat that electrons carry, which is most of a good metal's, is left out, and so is their scattering of phonons. In our test, InAs, InSb and black phosphorus, whose calculated gaps are under 0.1 eV, came within 13% of their measured conductivities. Cu, TiC and θ-TaN came within 15% of the lattice's part in published calculations that have that scattering, but W was 4 times as high. Al was about 2 to 3.5 times as high as published even without it. TiN, HfN, TaC and NbC, which were checked for their high values, were 4 to 9 times as high as published lattice parts.", "The heat capacity is 1.60 MJ/(m³ K). In displacements as large as classical thermal motion's, the cubic forces are 30% of the harmonic ones. The strongest bonds set that figure, which says little of a loosely held atom. Over all the modes, most of which carry little heat, the phonons' widths are on average 8.6% of their frequencies. Four-phonon collisions make 17% of the scattering of those that carry the heat.", "Half of the heat is carried by phonons below 29 cm⁻¹, and nine tenths below 103, in a spectrum that reaches 294. Half is carried by free paths of over 10.0 nm, in modes that hold 1.2% of the heat capacity. Half is carried by phonons that are faster than 1.5 km/s, and half by those that live longer than 5.1 ps. These medians follow whichever modes still carry the heat, so more scattering can raise them. Those figures are of the mean over directions. In the worst one, half of the heat is carried by modes that hold 0.32% of the heat capacity, and the carriers' velocities have a median component that way of 0.95 km/s, and their lifetimes a median of 9.2 ps. In the best, those are 0.99%, 1.5 km/s and 4.4 ps.", "By frequency, in steps of 20 cm⁻¹ from zero, the shares of the heat are 23, 46, 15, 4, 1, 1, 2, 2 and 1%, with 5% above 180. By branch, counted from the lowest at each wavevector, the first 6 carry 22, 27, 24, 5, 4 and 4%, and the other 33 together 15%.", "These are the 8 modes with the largest shares of the heat on this mesh of 630 wavevectors, each with its number of equivalent wavevectors, its frequency, speed and lifetime, and their joint share: branch 3 at q = (1/5, 0, 0), ×2, 19 cm⁻¹, 3.6 km/s, 24 ps, 3.2%; branch 3 at q = (0, 1/7, 0), ×2, 22 cm⁻¹, 3.1 km/s, 16 ps, 2.2%; branch 2 at q = (1/5, 1/7, 0), ×4, 16 cm⁻¹, 2.1 km/s, 22 ps, 2.1%; branch 3 at q = (1/5, 1/7, 0), ×4, 26 cm⁻¹, 2.9 km/s, 9.8 ps, 1.8%; branch 3 at q = (0, 1/7, 1/9), ×4, 26 cm⁻¹, 2.8 km/s, 10.0 ps, 1.8%; branch 1 at q = (0, 0, 1/9), ×2, 7 cm⁻¹, 1.2 km/s, 100 ps, 1.6%; branch 2 at q = (0, 1/7, 0), ×2, 8 cm⁻¹, 1.3 km/s, 57 ps, 1.4%; branch 2 at q = (1/5, 0, −1/9), ×2, 11 cm⁻¹, 1.7 km/s, 39 ps, 1.3%. The modes nearest Γ also stand for the longer waves that the mesh misses, so their shares, and those of the lowest frequencies, depend on the mesh. The four-phonon rates are sampled at random, so the lifetime and share of a mode that is scattered mostly that way can be far off.", "It would be 16% higher without four-phonon scattering, the same with one isotope of each element, and the same by relaxation times, which treat every collision as resisting the flow. Tunnelling between modes gives 25% of it, or 0.20 W/(m K), which is left out of the shares of the heat above. Our own correction for the longest sound waves, which phono3py's mesh samples poorly, gives 8% of the conductivity. In grains of 100 nm, whose walls scatter every phonon, it is 0.73 W/(m K), or 89% as much. That includes 0.20 W/(m K) of tunnelling, which was calculated again with the walls' scattering added to the modes' widths. Of the heat in those grains, tunnelling aside, half is carried below 31 cm⁻¹ and nine tenths below 126, and the lowest three branches carry 69%. With tunnelling, the conductivity within such a grain is 0.74 W/(m K) along a, 1.04 along b and 0.44 along c. Tunnelling isn't calculated again for the mean values without four-phonon scattering and with one isotope of each element, but is held at 0.20 W/(m K).", "By the fitted force constants, the lowest optical mode at Γ is 38 cm⁻¹, moving the atoms mostly along b, with 51% of its kinetic energy on Ag (30% on Ag2 and 21% on Ag1) and 40% on Cl (24% on Cl3); and the lowest mode of the waves that double the cell, at the zone-boundary point q = (1, 0, 0), is 13 cm⁻¹, moving the atoms mostly along b, with 59% of its kinetic energy on Ag (56% on Ag2) and 41% on Cl (18% on Cl1 and 18% on Cl2). Under 40 cm⁻¹ the fit can be off by tens of cm⁻¹, and can hide a weak instability. A mode can be low because its atoms are heavy, so these shares needn't show which atom is held most loosely.", "At 300 K its phonons are strongly damped. Heat then also shifts their frequencies, which is left out, and can change the value by a third or more.", "In its harmonic spectrum, by frozen waves, a mode at Γ or on the zone's boundary is too soft, beside the calculation's noise, to be sure of its frequency or that it's real.", "The remaining notes are on the crystal's structure and ground state.", "The magnetic order is undecided, since the lowest states are too close to rank with confidence."]}, "run_times": {"this_property": ["Drawing of randomly displaced supercells: 2 s on 4 vCPUs (AMD EPYC).", "r²SCAN+rVV10 single point, 58 runs (spin-polarised): from 88 s (78 atoms, 12 k-points) to 10 min (130 atoms, 15 k-points) on 16 vCPUs (Intel Xeon), summing to 4.5 h.", "phono3py and FourPhonon, phonon Boltzmann transport with three-phonon scattering and randomly sampled four-phonon processes, after a fit of force constants to given forces (13 atoms, 630 three-phonon q-points): 5.1 min on 16 vCPUs (AMD EPYC).", "Together these used 73 vCPU-hours."]}}